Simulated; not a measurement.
{"formula": "K3B6O10Br", "space_group": "R3m", "property": "relaxed structure and ground state", "method": {"name": "revPBE+D3", "program": "dft", "in_general": "The crystal is relaxed with density functional theory in a plane-wave PAW code, using revPBE+D3, with spin. That is revPBE, a GGA functional, with the D3(BJ) correction for dispersion forces. DFT starts from a learned potential's guess (PET-MAD or PET-OMat) where that lies near the starting structure, and from the starting structure too where the guess goes far. A few collinear magnetic orders are tried wherever a moment survives, and the relaxation keeps the starting symmetry unless such an order lowers it. All this is at 0 K, for perfectly ordered crystals, without zero-point energy, spin–orbit coupling or a Hubbard U."}, "structure": {"cell": {"a": 10.197, "c": 8.861}, "sites": [["K", "9b", 0.1532, 0.8468, 0], ["B", "9b", 0.1497, 0.8503, 0.5556], ["B", "9b", 0.2463, 0.7537, 0.338], ["O", "3a", 0, 0, 0.665], ["O", "9b", 0.2223, 0.7777, 0.496], ["O", "18c", 0.1005, 0.4328, 0.2586], ["Br", "3a", 0, 0, 0.2246]], "relaxed_in": "revPBE+D3", "starting_structure": "a measured one from the Crystallography Open Database", "before_relaxation": {"space_group": "R3m", "cell": {"a": 10.125, "c": 8.869}, "sites": [["K", "9b", 0.1531, 0.8469, 0], ["B", "9b", 0.1499, 0.8501, 0.5553], ["B", "9b", 0.2463, 0.7537, 0.3378], ["O", "3a", 0, 0, 0.6652], ["O", "9b", 0.2218, 0.7782, 0.4939], ["O", "18c", 0.1006, 0.4331, 0.2584], ["Br", "3a", 0, 0, 0.2214]]}}, "values": {"volume_Å3_per_atom": 13.3, "density_g_per_cm3": 2.63, "formation_energy_eV_per_atom": -2.314, "band_gap_eV": 5.5, "least_direct_gap_eV": 5.5, "magnetic_order": "none"}, "measured": ["Measured at an unlisted temperature: a = 10.125 Å and c = 8.869 Å (Xia et al., Journal of Applied Crystallography, 2016; COD 2300613). The relaxed volume is 1.3% larger. In the measured cell, the relaxed fractional coordinates put every atom within 0.03 Å of its measured place."], "notes_on_the_results": {"notes": ["Relaxed K₃B₆O₁₀Br: space group R3m, 20 atoms in the primitive cell, 13.30 Å³ per atom, 2.63 g/cm³", "Neighbours: K has 6 O (4 at 2.81 and 2 at 2.85 Å) and 2 Br at 3.32 and 3.36 Å. B1 has 3 O (2 at 1.37 and 1 at 1.39 Å). B2 has 4 O (1 at 1.46, 2 at 1.47 and 1 at 1.54 Å). O1 has 3 B at 1.54 Å. O2 and O3 have 2 B at 1.37 to 1.47 Å (124 to 129° apart) and 2 K at 2.81 to 2.85 Å. Br has 6 K (3 at 3.32 and 3 at 3.36 Å). The shortest K–B distance is 3.17 Å.", "Formation energy: −2.314 eV per atom, from bcc K (space group Im-3m), α-rhombohedral B (space group R-3m), O₂ molecules and solid Br₂ (space group Cmce).", "Magnetism: no moments survive from a start with parallel spins.", "Band gap (revPBE+D3): 5.50 eV, direct, at Γ."]}, "run_times": {"this_calculation": ["revPBE+D3 single point, 2 runs (20 atoms): 12 s (54 k-points, spin-polarised) and 12 s (160 k-points) on 4 vCPUs (AMD EPYC).", "revPBE+D3 relaxation (20 atoms, 54 k-points, 6 steps): 11 s on 4 vCPUs (AMD EPYC).", "revPBE+D3 single point with band energies, 2 runs (20 atoms, 54 k-points): 8 s (bands at 9 k-points) and 13 s (bands at 39 k-points) on 4 vCPUs (AMD EPYC).", "s-dftd3, D3 dispersion energies at several volumes (20 atoms): 1 s on 4 vCPUs (AMD EPYC).", "Together these used 3.8 vCPU-minutes."]}}